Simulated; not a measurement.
{"formula": "Sr2Au6ZnGe", "space_group": "C2/m", "property": "optical response and colour of a metal", "method": {"name": "r²SCAN", "program": "dft", "known_error": "In our tests on 21 metals, its reflectance near 633 nm missed the measured one by 4 percentage points in the median, but by 19 to 28 in copper, TiN and AuAl₂, and in an earlier test by 38 in VN."}, "notes": ["The spectrum is that of independent particles, without local fields or spin–orbit coupling. The free electrons' damping isn't calculated, but taken as 0.1 eV. The transitions between bands are smeared by 0.1 eV, and their lifetimes, which would smooth peaks and dips, are left out.", "A reflectance is a flat surface's at normal incidence, and the colour is that of its mirror reflection in daylight. They and ε are means over polarisations. The film is free-standing and has that mean ε, and the sunlight is AM1.5G. The sphere is far smaller than the wavelength, and a value for a range is a mean over photon energy.", "r²SCAN puts the filled d bands of Au too high, so any transitions from them begin too low, in a true metal by some tenths of an eV.", "The lowest plasmon is taken as the first energy at which ε₁ rises through zero with an ε₂ under 2, or under 5 if that zero is sharp."], "structure": {"cell": {"a": 12.706, "b": 5.613, "c": 8.734, "beta": 132.22}, "sites": [["Sr", "4i", 0.2503, 0, 0.7921], ["Au", "4i", 0.247, 0, 0.3819], ["Au", "8j", -0.0022, 0.2495, 0.7496], ["Zn", "2a", 0, 0, 0], ["Ge", "2d", 0, 0.5, 0.5]], "relaxed_in": "r²SCAN", "starting_structure": "a calculated one from the Alexandria database"}, "values": {"unscreened_plasma_energy_of_free_electrons_eV": 3.97, "least_unscreened_plasma_energy_over_polarisations_eV": 3.11, "polarisation_of_plasmon_and_onset": "in the direction in which the crystal conducts best", "lowest_plasmon_eV": null, "interband_onset_eV": null, "reflectance_percent": {"450 nm": 60, "550 nm": 60, "633 nm": 66, "650 nm": 67}, "permittivity_at_633_nm": {"ε1": -10, "ε2": 14}, "interband_ε2": {"0.5 eV": 77, "0.75 eV": 52, "1 eV": 41, "1.25 eV": 33, "1.5 eV": 24, "2 eV": 13, "3 eV": 6.5, "5 eV": 4.3}, "plasmonic_quality_−ε1/ε2_at_633_nm": 0.75, "colour_CIELAB": {"L*": 83, "a*": 3, "b*": 1, "C*": 3}, "sunlight_absorbed_by_an_opaque_piece_percent": 33, "daylight_through_a_10_nm_film_percent": 33, "width_of_hyperbolic_range_eV": 0.0, "absorption_of_a_small_sphere_in_water_um2_per_um3": {"400 to 700 nm": 24, "700 to 1350 nm": 4.0}, "mean_interband_ε2_from_800_to_2500_nm": 43}, "ground_state": {"method": "r²SCAN", "program": "dft", "energy_above_hull_meV_per_atom": 96, "magnetic_order": "none"}, "notes_on_the_results": {"notes": ["The free electrons' plasma energy is 3.97 eV (4.7 at 13° from c, 3.9 along b and 3.1 at 55° from a). The plasmon is given for light polarised in the direction in which the crystal conducts best. That polarisation's ε₁ first rises through zero at 4.61 eV, but with an ε₂ of 4.0 that is too damped to count as a plasmon. With such a loss a zero counts only if its width is under a fifth of its energy, and this one's width is more than that energy. That polarisation has no plasmon up to 22 eV.", "For light polarised in the direction in which the crystal conducts best, the ε₂ of the transitions between bands is already over 1 at 0.3 eV, the lowest energy that is looked at, so no onset is given.", "At 633 nm, depending on the polarisation, the reflectance runs from 62 to 71%, a contrast of 10 points by the unrounded values.", "Between 0.5 and 5 eV, a small sphere of it in water absorbs with its most prominent peak at 3.68 eV, where its cross-section for each volume is 80 μm² per μm³ and ε is −2.1 + 3.3i for the polarisation that absorbs most. The sphere's plasmon needs ε₁ near −3.5 and a small ε₂.", "From 6.99 eV to 7.76 eV, ε₁ is negative for one polarisation and positive for another, and that is the widest of several such stretches. But to count as hyperbolic it has to be larger in size than ε₂ in both, and no such range is 0.05 eV wide. Within that stretch it comes nearest at 7.20 eV, where ε is −0.20 + 2.5i along b and 0.16 + 2.9i along a."]}, "run_times": {"this_property": ["r²SCAN single point with independent-particle optics (10 atoms, 288 k-points, 144-point k-mesh for the optics, 156 bands, k·p interpolation between the k-points): 88 s on 16 vCPUs (Intel Xeon)."]}}